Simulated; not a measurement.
{"material": "amorphous Sc₁O₁.₂₉N₀.₁₄ on Si", "family": "amorphous insulators on silicon, germanium and other cubic channels", "design": {"channel": "Si", "host": "Sc", "guest": null, "share": 0.3, "nitrogen": 0.1}, "what": "one periodic stack of amorphous Sc₁O₁.₂₉N₀.₁₄ and Si(001), with two interfaces", "formula": "Sc49N9O76Si88", "method": "A stack is periodic, with two abrupt interfaces on Si(001), and has no native oxide, interlayer, hydrogen or fixed charge. The insulator has just enough extra anions to take the electrons of the faces' cut bonds. The insulator was melted and quenched between the faces by the learned potential PET-MAD, with every mass set to 25 u, under restraints that keep the channel whole, its back bonds free of anions, the anions apart and the film unpolarised. Then r²SCAN relaxed it for up to about eight steps at one k-point, with the channel's inner planes held, and lined up the two sides by the potentials at their atoms. The insulator's edges are medians over 6 cells of the glass alone, which PET-MAD quenched and r²SCAN relaxed. They are from PBE0 with 1/ε∞ of exact exchange, in one snapshot of PET-MAD's zero-point and 300 K vibrations. The channel's edges are HSE06's at r²SCAN's lattice, with the valence edge raised as spin–orbit coupling raises r²SCAN's. The code is our DFT code, but for the channel's lattice and spin–orbit shift and the glass's ε∞, which are VASP's.", "check_against_measurements": {"summary": "This method failed its check, against internal photoemission from one group on 12 channels and photoemission from seven groups on silicon. Between channels, a change in the insulator's conduction edge over the channel's valence edge was 0.68 eV off (root mean square), where 0.5 was allowed and predicting no change gives 0.70. A change of insulator was 0.69 eV off for electrons, against 0.64, and 0.87 for holes, against 0.92. Without silica, both were about twice as far off as predicting no change. Against internal photoemission, the conduction edges of insulators other than silica lay 0.5 eV too low on silicon, on average, and 0.5 eV too high on germanium. Barriers for holes were 0.7 eV too high on average, and Al₂O₃'s and HfO₂'s on silicon 0.9 to 2.3 eV too high. Nine of the alloy channels weren't compared, SiGe among them. The channel's gap, which the barrier for electrons subtracts, is unchecked, as are the density, the permittivity and the bonds.", "properties": {}}, "caveats": ["The potential feels no long-range field, and it sets where the ions near the interface end up, and so the interface's dipole. Melting eight pairs again in r²SCAN moved their mean barriers by up to 0.7 eV, and the standard errors leave that out.", "A stack has a gap if r²SCAN gives it over 0.3 eV at its one k-point. The others are averaged in, and the mean is unsound if they are the majority.", "By our own rule, a cell is partly crystallised if its cations' strongest Bragg peak is over half a perfect crystal's. Glassy ones have 0.15 to 0.4 of it, and some lie between.", "The hybrid's gaps of these glasses can miss those of real films by about 2 eV either way. Silica's is 9.9 eV against a measured 8.9 (Afanas'ev and Stesmans, 2000)."], "against_photoemission": "This very pair wasn't compared. In the check's Sc₂O₃ on Si, the insulator's conduction edge over the channel's valence edge is 0.33 eV below one group's measured value, and the barrier for holes is 0.51 eV above what follows from that group's gap of the insulator. Nitrogen moves the valence edge, and this design may miss by another amount.", "this_stack": {"electron_barrier_ev": 1.768, "hole_barrier_ev": 2.17, "r2scan_gap_at_one_k_point_ev": 1.22}, "mean_of_all_stacks": {"electron_barrier_ev": 1.734, "hole_barrier_ev": 2.204, "percent_with_a_gap": 80.0}, "partly_crystallised": false, "strongest_bragg_peak_of_the_cations": 0.322, "mean_atom_of_the_channel_faces": {"bonds_to_insulator_anions": 2.0, "bonds_to_insulator_cations": 0.0, "bonds_along_the_face": 0.0, "share_with_under_four_bonds": 0.0}, "largest_force_left_ev_angstrom": 0.115, "quench_ps": 13.8, "structure_from_learned_potential": {"lattice_angstrom": [[10.88, 0.0, 0.0], [0.0, 10.88, 0.0], [0.0, 0.0, 31.119]], "sites_fractional": [["Si", 0.9792, 0.9809, 0.4377], ["Si", 0.2788, 0.2728, 0.441], ["Si", 0.0199, 0.5313, 0.4418], ["Si", 0.2348, 0.7241, 0.4368], ["Si", 0.5185, 0.0314, 0.4369], ["Si", 0.7303, 0.2327, 0.4321], ["Si", 0.4874, 0.4776, 0.4275], ["Si", 0.7788, 0.7673, 0.4396], ["Si", 0.1225, 0.3762, 0.3999], ["Si", 0.3749, 0.1313, 0.3929], ["Si", 0.1281, 0.875, 0.3958], ["Si", 0.3725, 0.6236, 0.3905], ["Si", 0.6276, 0.3697, 0.3865], ["Si", 0.8757, 0.1211, 0.3929], ["Si", 0.6245, 0.8732, 0.3985], ["Si", 0.8815, 0.6284, 0.3934], ["Si", 0.0025, 0.2515, 0.352], ["Si", 0.2495, 0.0011, 0.351], ["Si", 0.0042, 0.7533, 0.3496], ["Si", 0.2446, 0.4949, 0.3503], ["Si", 0.497, 0.2478, 0.3466], ["Si", 0.7468, 0.9966, 0.3505], ["Si", 0.5024, 0.7523, 0.3509], ["Si", 0.7546, 0.5047, 0.349], ["Si", 0.125, 0.125, 0.3059], ["Si", 0.375, 0.375, 0.3059], ["Si", 0.125, 0.625, 0.3059], ["Si", 0.375, 0.875, 0.3059], ["Si", 0.625, 0.125, 0.3059], ["Si", 0.875, 0.375, 0.3059], ["Si", 0.625, 0.625, 0.3059], ["Si", 0.875, 0.875, 0.3059], ["Si", 0.0, 0.0, 0.2622], ["Si", 0.25, 0.25, 0.2622], ["Si", 0.0, 0.5, 0.2622], ["Si", 0.25, 0.75, 0.2622], ["Si", 0.5, 0.0, 0.2622], ["Si", 0.75, 0.25, 0.2622], ["Si", 0.5, 0.5, 0.2622], ["Si", 0.75, 0.75, 0.2622], ["Si", 0.125, 0.375, 0.2185], ["Si", 0.375, 0.125, 0.2185], ["Si", 0.125, 0.875, 0.2185], ["Si", 0.375, 0.625, 0.2185], ["Si", 0.625, 0.375, 0.2185], ["Si", 0.875, 0.125, 0.2185], ["Si", 0.625, 0.875, 0.2185], ["Si", 0.875, 0.625, 0.2185], ["Si", 0.0, 0.25, 0.1748], ["Si", 0.25, 0.0, 0.1748], ["Si", 0.0, 0.75, 0.1748], ["Si", 0.25, 0.5, 0.1748], ["Si", 0.5, 0.25, 0.1748], ["Si", 0.75, 0.0, 0.1748], ["Si", 0.5, 0.75, 0.1748], ["Si", 0.75, 0.5, 0.1748], ["Si", 0.125, 0.125, 0.1311], ["Si", 0.375, 0.375, 0.1311], ["Si", 0.125, 0.625, 0.1311], ["Si", 0.375, 0.875, 0.1311], ["Si", 0.625, 0.125, 0.1311], ["Si", 0.875, 0.375, 0.1311], ["Si", 0.625, 0.625, 0.1311], ["Si", 0.875, 0.875, 0.1311], ["Si", 0.9974, 0.0005, 0.0863], ["Si", 0.2522, 0.2508, 0.0851], ["Si", 0.0012, 0.4969, 0.0862], ["Si", 0.2512, 0.7498, 0.087], ["Si", 0.4948, 0.0031, 0.0865], ["Si", 0.7523, 0.2513, 0.0864], ["Si", 0.4991, 0.4975, 0.0856], ["Si", 0.7527, 0.7494, 0.0866], ["Si", 0.1251, 0.3738, 0.0405], ["Si", 0.375, 0.1266, 0.0386], ["Si", 0.1266, 0.8753, 0.0434], ["Si", 0.3673, 0.6197, 0.0416], ["Si", 0.6264, 0.3713, 0.041], ["Si", 0.8769, 0.1293, 0.0412], ["Si", 0.6258, 0.8803, 0.045], ["Si", 0.8779, 0.6213, 0.0416], ["Si", 0.0249, 0.2282, 0.9954], ["Si", 0.2276, 0.0145, 0.9968], ["Si", 0.0191, 0.7349, 0.0003], ["Si", 0.2224, 0.5174, 0.9942], ["Si", 0.5203, 0.2354, 0.9943], ["Si", 0.7254, 0.0269, 0.0006], ["Si", 0.5231, 0.7278, 0.0062], ["Si", 0.7373, 0.5109, 0.9969], ["O", 0.2628, 0.9877, 0.7214], ["Sc", 0.9743, 0.463, 0.826], ["O", 0.7769, 0.9707, 0.957], ["O", 0.5168, 0.5875, 0.562], ["O", 0.298, 0.7683, 0.5705], ["O", 0.2644, 0.9514, 0.9503], ["Sc", 0.5149, 0.5794, 0.8211], ["Sc", 0.3396, 0.7996, 0.9237], ["Sc", 0.7449, 0.4844, 0.4847], ["O", 0.7587, 0.7469, 0.8965], ["Sc", 0.0234, 0.2486, 0.8878], ["Sc", 0.1972, 0.7444, 0.8294], ["Sc", 0.6344, 0.6482, 0.9249], ["O", 0.9371, 0.4914, 0.484], ["O", 0.0511, 0.2973, 0.5477], ["Sc", 0.9462, 0.4571, 0.5515], ["Sc", 0.5678, 0.4229, 0.6943], ["Sc", 0.7281, 0.4143, 0.8801], ["O", 0.5973, 0.2948, 0.6385], ["Sc", 0.4474, 0.3057, 0.8867], ["Sc", 0.7544, 0.4203, 0.7663], ["Sc", 0.3988, 0.8742, 0.5229], ["Sc", 0.4033, 0.6687, 0.7407], ["O", 0.0643, 0.5279, 0.6844], ["N", 0.9389, 0.4435, 0.753], ["Sc", 0.4285, 0.472, 0.5194], ["Sc", 0.0667, 0.5906, 0.7455], ["O", 0.5571, 0.5246, 0.4716], ["O", 0.8039, 0.2482, 0.7844], ["O", 0.6274, 0.1315, 0.4464], ["O", 0.3003, 0.0096, 0.6407], ["O", 0.7724, 0.0512, 0.6261], ["O", 0.7403, 0.4694, 0.698], ["N", 0.2149, 0.686, 0.8928], ["Sc", 0.7086, 0.1456, 0.6809], ["O", 0.5165, 0.5317, 0.6438], ["O", 0.987, 0.2818, 0.9496], ["Sc", 0.2293, 0.4989, 0.8882], ["O", 0.2543, 0.5054, 0.7415], ["Sc", 0.2012, 0.1362, 0.6814], ["O", 0.5635, 0.5331, 0.8836], ["O", 0.8739, 0.2346, 0.6771], ["O", 0.09, 0.6012, 0.8088], ["O", 0.7534, 0.4954, 0.5492], ["Sc", 0.6704, 0.6974, 0.5442], ["Sc", 0.2192, 0.4067, 0.6894], ["O", 0.2597, 0.2138, 0.4886], ["Sc", 0.1633, 0.853, 0.6874], ["Sc", 0.5033, 0.142, 0.7514], ["O", 0.6326, 0.6255, 0.9933], ["Sc", 0.4354, 0.9093, 0.6857], ["O", 0.4005, 0.8979, 0.8776], ["Sc", 0.189, 0.3431, 0.5902], ["O", 0.1055, 0.232, 0.6355], ["O", 0.1264, 0.1195, 0.9847], ["Sc", 0.2067, 0.065, 0.7773], ["O", 0.3566, 0.4349, 0.8436], ["O", 0.2739, 0.4668, 0.9487], ["O", 0.2738, 0.0096, 0.5406], ["O", 0.0413, 0.0055, 0.6765], ["N", 0.0936, 0.3092, 0.8203], ["Sc", 0.4527, 0.8604, 0.8149], ["Sc", 0.1205, 0.1271, 0.5257], ["O", 0.781, 0.8004, 0.5818], ["O", 0.5964, 0.0427, 0.7964], ["O", 0.0425, 0.49, 0.8889], ["N", 0.206, 0.937, 0.8239], ["O", 0.6212, 0.1263, 0.9858], ["Sc", 0.0012, 0.9673, 0.8328], ["O", 0.8779, 0.8754, 0.4531], ["N", 0.0144, 0.0549, 0.7738], ["O", 0.2368, 0.4937, 0.6273], ["Sc", 0.9874, 0.2472, 0.7667], ["Sc", 0.9577, 0.8238, 0.5814], ["O", 0.5239, 0.0765, 0.6842], ["O", 0.957, 0.4692, 0.6142], ["O", 0.1162, 0.6264, 0.9804], ["Sc", 0.6688, 0.8965, 0.763], ["O", 0.4565, 0.0144, 0.4839], ["Sc", 0.033, 0.6701, 0.9079], ["N", 0.4941, 0.8448, 0.743], ["Sc", 0.0883, 0.5984, 0.6264], ["Sc", 0.4205, 0.158, 0.5344], ["O", 0.5684, 0.8418, 0.5424], ["Sc", 0.638, 0.9375, 0.5979], ["Sc", 0.9538, 0.1143, 0.6344], ["O", 0.8243, 0.0032, 0.8565], ["O", 0.2542, 0.4901, 0.5374], ["Sc", 0.4234, 0.6757, 0.6209], ["N", 0.3679, 0.6956, 0.8044], ["O", 0.5182, 0.0724, 0.5799], ["O", 0.7429, 0.6896, 0.4832], ["O", 0.3845, 0.384, 0.4522], ["O", 0.1467, 0.2619, 0.7276], ["O", 0.6123, 0.7564, 0.819], ["O", 0.3494, 0.1989, 0.7783], ["Sc", 0.7359, 0.1555, 0.8337], ["O", 0.7675, 0.3101, 0.4739], ["O", 0.494, 0.7542, 0.9545], ["Sc", 0.2573, 0.3564, 0.7926], ["O", 0.526, 0.8267, 0.633], ["O", 0.6107, 0.2723, 0.7301], ["O", 0.3101, 0.7625, 0.4816], ["O", 0.3194, 0.2261, 0.5816], ["O", 0.857, 0.2869, 0.8681], ["O", 0.0876, 0.7917, 0.6278], ["Sc", 0.8579, 0.8982, 0.9098], ["Sc", 0.7932, 0.7193, 0.8313], ["N", 0.1288, 0.6299, 0.4597], ["O", 0.7619, 0.9988, 0.7188], ["Sc", 0.2488, 0.0299, 0.8835], ["O", 0.8388, 0.8263, 0.7789], ["O", 0.5304, 0.5313, 0.7546], ["O", 0.0381, 0.9956, 0.5762], ["O", 0.5145, 0.3348, 0.5448], ["O", 0.0609, 0.0668, 0.8846], ["O", 0.485, 0.2936, 0.9487], ["O", 0.3224, 0.7428, 0.6782], ["O", 0.0553, 0.7753, 0.7279], ["O", 0.9717, 0.7907, 0.9541], ["O", 0.3412, 0.2713, 0.674], ["Sc", 0.9067, 0.4173, 0.682], ["Sc", 0.2131, 0.9271, 0.5943], ["O", 0.752, 0.497, 0.944], ["Sc", 0.6007, 0.4298, 0.5932], ["N", 0.7792, 0.5246, 0.8263], ["Sc", 0.447, 0.1752, 0.6319], ["Sc", 0.1914, 0.6528, 0.525], ["O", 0.6107, 0.2798, 0.8579], ["O", 0.03, 0.6523, 0.559], ["Sc", 0.9323, 0.9348, 0.7346], ["O", 0.3107, 0.1932, 0.8794], ["O", 0.9766, 0.789, 0.8611], ["O", 0.0349, 0.0496, 0.479]]}, "structure_after_r2scan": {"lattice_angstrom": [[10.88, 0.0, 0.0], [0.0, 10.88, 0.0], [0.0, 0.0, 31.119]], "sites_fractional": [["Si", 0.9788, 0.9801, 0.4383], ["Si", 0.2786, 0.2737, 0.442], ["Si", 0.0187, 0.532, 0.4426], ["Si", 0.2347, 0.7225, 0.4371], ["Si", 0.5194, 0.0336, 0.4381], ["Si", 0.7297, 0.233, 0.434], ["Si", 0.4873, 0.4776, 0.4287], ["Si", 0.7787, 0.7696, 0.4397], ["Si", 0.1216, 0.3761, 0.401], ["Si", 0.3751, 0.1319, 0.394], ["Si", 0.1289, 0.8751, 0.3967], ["Si", 0.3734, 0.6232, 0.3911], ["Si", 0.6279, 0.3695, 0.3877], ["Si", 0.875, 0.1217, 0.3941], ["Si", 0.6238, 0.8748, 0.3992], ["Si", 0.8806, 0.6291, 0.3939], ["Si", 0.002, 0.2511, 0.3522], ["Si", 0.2499, 0.0013, 0.3511], ["Si", 0.0048, 0.7537, 0.3498], ["Si", 0.2446, 0.4942, 0.3506], ["Si", 0.4969, 0.2478, 0.347], ["Si", 0.747, 0.9975, 0.3509], ["Si", 0.5026, 0.7525, 0.351], ["Si", 0.7542, 0.5045, 0.3493], ["Si", 0.125, 0.125, 0.3059], ["Si", 0.375, 0.375, 0.3059], ["Si", 0.125, 0.625, 0.3059], ["Si", 0.375, 0.875, 0.3059], ["Si", 0.625, 0.125, 0.3059], ["Si", 0.875, 0.375, 0.3059], ["Si", 0.625, 0.625, 0.3059], ["Si", 0.875, 0.875, 0.3059], ["Si", 0.0, 0.0, 0.2622], ["Si", 0.25, 0.25, 0.2622], ["Si", 0.0, 0.5, 0.2622], ["Si", 0.25, 0.75, 0.2622], ["Si", 0.5, 0.0, 0.2622], ["Si", 0.75, 0.25, 0.2622], ["Si", 0.5, 0.5, 0.2622], ["Si", 0.75, 0.75, 0.2622], ["Si", 0.125, 0.375, 0.2185], ["Si", 0.375, 0.125, 0.2185], ["Si", 0.125, 0.875, 0.2185], ["Si", 0.375, 0.625, 0.2185], ["Si", 0.625, 0.375, 0.2185], ["Si", 0.875, 0.125, 0.2185], ["Si", 0.625, 0.875, 0.2185], ["Si", 0.875, 0.625, 0.2185], ["Si", 0.0, 0.25, 0.1748], ["Si", 0.25, 0.0, 0.1748], ["Si", 0.0, 0.75, 0.1748], ["Si", 0.25, 0.5, 0.1748], ["Si", 0.5, 0.25, 0.1748], ["Si", 0.75, 0.0, 0.1748], ["Si", 0.5, 0.75, 0.1748], ["Si", 0.75, 0.5, 0.1748], ["Si", 0.125, 0.125, 0.1311], ["Si", 0.375, 0.375, 0.1311], ["Si", 0.125, 0.625, 0.1311], ["Si", 0.375, 0.875, 0.1311], ["Si", 0.625, 0.125, 0.1311], ["Si", 0.875, 0.375, 0.1311], ["Si", 0.625, 0.625, 0.1311], ["Si", 0.875, 0.875, 0.1311], ["Si", 0.9981, 1.0, 0.0868], ["Si", 0.2522, 0.2505, 0.0855], ["Si", 0.0018, 0.4968, 0.0867], ["Si", 0.2508, 0.7493, 0.0872], ["Si", 0.4943, 0.0034, 0.0871], ["Si", 0.7527, 0.2506, 0.0873], ["Si", 0.4993, 0.4978, 0.0862], ["Si", 0.7519, 0.7488, 0.087], ["Si", 0.1257, 0.3741, 0.0411], ["Si", 0.3752, 0.1268, 0.0391], ["Si", 0.1263, 0.8744, 0.0436], ["Si", 0.366, 0.6182, 0.0421], ["Si", 0.6266, 0.3712, 0.0427], ["Si", 0.876, 0.1277, 0.0424], ["Si", 0.6235, 0.8789, 0.0461], ["Si", 0.8773, 0.6206, 0.0425], ["Si", 0.0226, 0.2289, 0.9977], ["Si", 0.2268, 0.0159, 0.998], ["Si", 0.0185, 0.7324, 0.0014], ["Si", 0.2232, 0.5165, 0.9941], ["Si", 0.523, 0.2355, 0.9964], ["Si", 0.7245, 0.024, 0.0028], ["Si", 0.5197, 0.7276, 0.0072], ["Si", 0.7344, 0.5117, 0.9988], ["O", 0.262, 0.9876, 0.7224], ["Sc", 0.9716, 0.4633, 0.8261], ["O", 0.7748, 0.9624, 0.96], ["O", 0.5127, 0.5892, 0.5634], ["O", 0.2945, 0.7685, 0.5716], ["O", 0.2643, 0.9567, 0.9509], ["Sc", 0.5044, 0.5738, 0.8211], ["Sc", 0.3372, 0.8035, 0.9235], ["Sc", 0.7445, 0.4869, 0.4832], ["O", 0.7486, 0.7413, 0.8969], ["Sc", 0.0253, 0.258, 0.8901], ["Sc", 0.1922, 0.7475, 0.8297], ["Sc", 0.6267, 0.6416, 0.9261], ["O", 0.9367, 0.4939, 0.4855], ["O", 0.0459, 0.2968, 0.5506], ["Sc", 0.9392, 0.4574, 0.552], ["Sc", 0.5625, 0.4212, 0.6951], ["Sc", 0.7279, 0.412, 0.8814], ["O", 0.5934, 0.2966, 0.6397], ["Sc", 0.452, 0.3178, 0.8895], ["Sc", 0.7516, 0.4172, 0.767], ["Sc", 0.3958, 0.8735, 0.5228], ["Sc", 0.398, 0.6689, 0.7405], ["O", 0.0575, 0.5304, 0.6846], ["N", 0.937, 0.4422, 0.7535], ["Sc", 0.4251, 0.4735, 0.5201], ["Sc", 0.0648, 0.5912, 0.7459], ["O", 0.5554, 0.5255, 0.4733], ["O", 0.8043, 0.248, 0.7865], ["O", 0.6269, 0.1334, 0.4501], ["O", 0.2959, 0.0096, 0.6421], ["O", 0.773, 0.0515, 0.6275], ["O", 0.7347, 0.4696, 0.6997], ["N", 0.2142, 0.6863, 0.8927], ["Sc", 0.7079, 0.1429, 0.6818], ["O", 0.5112, 0.533, 0.645], ["O", 0.9836, 0.2842, 0.9523], ["Sc", 0.2292, 0.4989, 0.8867], ["O", 0.2464, 0.5053, 0.7414], ["Sc", 0.1999, 0.1381, 0.6828], ["O", 0.5567, 0.5235, 0.8852], ["O", 0.87, 0.2363, 0.6782], ["O", 0.0796, 0.6075, 0.8097], ["O", 0.748, 0.4973, 0.5488], ["Sc", 0.6688, 0.6971, 0.5441], ["Sc", 0.2103, 0.4051, 0.6887], ["O", 0.2583, 0.2165, 0.4902], ["Sc", 0.1596, 0.8572, 0.6879], ["Sc", 0.5017, 0.1395, 0.7521], ["O", 0.6309, 0.6268, 0.9954], ["Sc", 0.4324, 0.9094, 0.6858], ["O", 0.4022, 0.9021, 0.8784], ["Sc", 0.1882, 0.3464, 0.5901], ["O", 0.1038, 0.2476, 0.6405], ["O", 0.1238, 0.1199, 0.9875], ["Sc", 0.2052, 0.0636, 0.7781], ["O", 0.3576, 0.4389, 0.8419], ["O", 0.273, 0.468, 0.948], ["O", 0.2725, 0.0095, 0.5412], ["O", 0.04, 0.0126, 0.6781], ["N", 0.0951, 0.3137, 0.8207], ["Sc", 0.4502, 0.8601, 0.8158], ["Sc", 0.1184, 0.1279, 0.5264], ["O", 0.7796, 0.801, 0.582], ["O", 0.5967, 0.0408, 0.7973], ["O", 0.0427, 0.4882, 0.8897], ["N", 0.2061, 0.9401, 0.8262], ["O", 0.6224, 0.1252, 0.988], ["Sc", 0.0033, 0.9734, 0.8373], ["O", 0.8781, 0.8755, 0.4552], ["N", 0.0121, 0.0545, 0.7769], ["O", 0.2302, 0.4971, 0.628], ["Sc", 0.9873, 0.2472, 0.7682], ["Sc", 0.9558, 0.8271, 0.5807], ["O", 0.5215, 0.0771, 0.6851], ["O", 0.9471, 0.4749, 0.6148], ["O", 0.117, 0.6255, 0.9817], ["Sc", 0.6657, 0.8946, 0.7634], ["O", 0.4554, 0.0143, 0.4851], ["Sc", 0.0333, 0.6684, 0.9087], ["N", 0.4903, 0.8446, 0.7436], ["Sc", 0.0813, 0.6017, 0.6269], ["Sc", 0.4171, 0.1574, 0.5355], ["O", 0.5646, 0.8411, 0.5439], ["Sc", 0.6362, 0.9368, 0.5979], ["Sc", 0.9536, 0.12, 0.6351], ["O", 0.8253, 0.0066, 0.8608], ["O", 0.2514, 0.4908, 0.5393], ["Sc", 0.42, 0.6774, 0.6208], ["N", 0.3623, 0.6958, 0.8048], ["O", 0.5161, 0.0735, 0.5814], ["O", 0.7404, 0.6923, 0.4834], ["O", 0.3838, 0.385, 0.4537], ["O", 0.1498, 0.2594, 0.7309], ["O", 0.6073, 0.7535, 0.8195], ["O", 0.3501, 0.1937, 0.7811], ["Sc", 0.7352, 0.1539, 0.8354], ["O", 0.7685, 0.3113, 0.4757], ["O", 0.4878, 0.7507, 0.9554], ["Sc", 0.257, 0.355, 0.7912], ["O", 0.524, 0.8275, 0.6339], ["O", 0.6084, 0.2723, 0.7323], ["O", 0.3089, 0.7599, 0.4825], ["O", 0.3121, 0.2214, 0.5832], ["O", 0.8593, 0.2892, 0.8694], ["O", 0.0809, 0.7958, 0.6287], ["Sc", 0.8496, 0.8896, 0.9113], ["Sc", 0.7863, 0.7159, 0.8317], ["N", 0.1275, 0.6306, 0.4605], ["O", 0.76, 0.9989, 0.7203], ["Sc", 0.2549, 0.0414, 0.885], ["O", 0.834, 0.8256, 0.7803], ["O", 0.5204, 0.5293, 0.7553], ["O", 0.0382, 0.0007, 0.5779], ["O", 0.505, 0.3365, 0.5482], ["O", 0.0695, 0.0789, 0.8856], ["O", 0.4912, 0.2992, 0.9516], ["O", 0.3184, 0.7449, 0.6787], ["O", 0.0549, 0.7786, 0.7294], ["O", 0.9672, 0.7849, 0.9554], ["O", 0.3409, 0.2744, 0.6755], ["Sc", 0.9006, 0.4195, 0.6821], ["Sc", 0.2116, 0.9285, 0.5947], ["O", 0.748, 0.4956, 0.946], ["Sc", 0.596, 0.4334, 0.5941], ["N", 0.776, 0.5213, 0.8271], ["Sc", 0.4454, 0.177, 0.6329], ["Sc", 0.1881, 0.6531, 0.5254], ["O", 0.6122, 0.2757, 0.8611], ["O", 0.0273, 0.6556, 0.5598], ["Sc", 0.9302, 0.9345, 0.7371], ["O", 0.312, 0.2075, 0.8845], ["O", 0.9735, 0.794, 0.8645], ["O", 0.0338, 0.047, 0.4805]]}, "definitions": "The barrier for holes is the channel's valence edge less the insulator's, and that for electrons is the insulator's conduction edge less the channel's. By our own rule, the glass's valence edge passes over one filled level for every 20 anions, which in oxides usually puts it 0.2 to 0.7 eV under the highest, and with nitrogen can put it further. Its conduction edge passes over up to as many empty levels that are spread over fewer than ten atoms.", "run_times": ["r²SCAN and HSE06 on the channel's crystal in our DFT code (8 atoms): 26 s on 16 vCPUs (Intel Xeon).", "melt, quench and vibrations of the glass with PET-MAD, 6 runs (107 atoms): 2,250 to 2,379 s each on 4 vCPUs (AMD EPYC).", "r²SCAN relaxation of the glass in our DFT code, 6 runs (107 atoms): 133 to 619 s each on 16 vCPUs (AMD EPYC, Intel Xeon).", "levels of the glass in our DFT code, once with HSE06 and twice with dielectric-dependent PBE0, 6 runs (107 atoms): 190 to 621 s each on 16 vCPUs (AMD EPYC, Intel Xeon).", "melt and quench of the insulator on the channel with PET-MAD, 10 runs (222 atoms): 523 to 1,394 s each on 16 vCPUs (AMD EPYC, Intel Xeon).", "r²SCAN relaxation of the stack in our DFT code, 10 runs (222 atoms): 98 to 248 s each on 16 vCPUs (AMD EPYC, Intel Xeon)."]}